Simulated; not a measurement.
{"material": "monolayer WSSe (Se side down) on NiTe₂", "family": "contacts to monolayer semiconductors", "design": {"channel": "Se-down-WSSe", "contact": "NiTe2", "face": null}, "system": "monolayer WSSe (Se side down) on NiTe₂", "channel": "WSSe (Se side down)", "contact": "NiTe₂", "contact_structure": "1T", "contact_face": "(0001)", "method": "One unstrained sheet on a slab of the contact, relaxed in r²SCAN+rVV10 by our DFT code, with 0.1 eV of Gaussian smearing, from a structure that the learned potential PET-MAD had chosen and relaxed. The free sheet's HSE06 band edges, with spin–orbit shifts from r²SCAN in VASP, are placed by the electrostatic potential at the sheet's innermost atoms. The values are the cells' weighted mean.", "check_against_measurements": {"summary": "Against published spectra of 18 monolayers on clean conductors (such as those of Bruix et al.), hole barriers were 0.20 eV off (root mean square, and 0.64 at worst), and the change from one channel to another 0.13 eV off, while three monolayer transistors' electron barriers (Xing et al. and Liu et al.) were 0.16 to 0.63 eV under the calculated ones. The change from one contact to another is much less sure: in those spectra it was 0.23 eV off, no better than predicting no change (0.20), and in devices, mostly of thicker flakes that were calculated as one sheet, it was 0.34 eV off against 0.42, a gain that rests on one laboratory's series, with only 5 of 14 large calculated changes measured at half their size or more. One more measured contact gave no result, as its relaxation didn't settle. A later comparison, with one spectrum each of MoSSe, WSSe, PtTe₂, phosphorene, arsenene and PbI₂ (such as that of Sakano et al.), was worse: their hole barriers were 0.38 eV off (0.73 for phosphorene), and a change of channel 0.41 eV, against 0.73 for predicting none. Beyond those, only the dichalcogenides of Mo and W, PtSe₂, InSe and GaSe were compared. The other properties, the metallic compounds and most of the other contacts weren't.", "properties": {"electron barrier": {"bar": "missed, with an error of 0.23 eV in a change of contact in spectra, against 0.20 for predicting no change, though it met the bar in devices and, over all the spectra, for a change of channel", "least_change_taken_as_resolved": "0.45 eV"}, "hole barrier": {"bar": "missed, with an error of 0.23 eV in a change of contact in spectra, against 0.20 for predicting no change, though it met the bar in devices and, over all the spectra, for a change of channel", "least_change_taken_as_resolved": "0.45 eV"}}, "failed": {"a barrier's change between two contacts, against spectra": "an error in a change of 0.23 eV, against a bar of 0.40 and 0.20 for predicting no change, though it beat that against devices"}}, "limits": "This is an ideal, clean and static contact to an undoped sheet, unlike a metal that is evaporated straight onto one. The free sheet's edges are moved rigidly, which leaves out the contact's screening of the gap and the mixing of their states. Barriers read from transistors can be far lower. Only pure Fe, Co and Ni have spin, and no charge density wave is looked for. The sheet can shift one thin slab's work function by up to about 0.3 eV.", "notes": ["its edges are moved with the potential at its middle, so once carriers enter a band that lies on one side, the barriers can be off by about 0.3 eV"], "definitions": "The electron barrier is the sheet's conduction edge less the Fermi level, and the hole barrier the Fermi level less its valence edge. The spacing is between the two facing planes of atoms. The work of separation parts the two without letting either relax.", "free_sheet": {"structure": "Janus 2H", "lattice_A": [3.233, 3.233], "ionisation_energy_eV": 5.216, "electron_affinity_eV": 3.286}, "values": {"electron_barrier_eV": 1.228, "hole_barrier_eV": 0.702, "work_function_of_slab_underside_eV": 4.653, "vacuum_level_change_on_adding_sheet_eV": 0.586, "rigid_work_of_separation_J_per_m2": 0.294, "spacing_between_outer_planes_A": 3.576}, "cells": [{"contact_thickness": "2 layers", "contact_strains": [0.0091, 0.0091], "area_A2": 117.67, "weight": 0.77, "values": {"electron_barrier_eV": 1.219, "hole_barrier_eV": 0.711, "work_function_of_slab_underside_eV": 4.657, "vacuum_level_change_on_adding_sheet_eV": 0.573, "rigid_work_of_separation_J_per_m2": 0.294, "spacing_between_outer_planes_A": 3.56}, "largest_force_eV_per_A": 0.005, "structure_from_learned_potential": {"cell_A": [[-3.233, 11.199, 0.0], [-8.082, -8.4, 0.0], [0.0, 0.0, 28.723]], "symbols": ["W", "S", "Se", "W", "S", "Se", "W", "S", "Se", "W", "S", "Se", "W", "S", "Se", "W", "S", "Se", "W", "S", "Se", "W", "S", "Se", "W", "S", "Se", "W", "S", "Se", "W", "S", "Se", "W", "S", "Se", "W", "S", "Se", "Te", "Te", "Te", "Te", "Te", "Te", "Te", "Te", "Te", "Ni", "Ni", "Ni", "Ni", "Ni", "Ni", "Ni", "Ni", "Ni", "Te", "Te", "Te", "Te", "Te", "Te", "Te", "Te", "Te", "Te", "Te", "Te", "Te", "Te", "Te", "Te", "Te", "Te", "Ni", "Ni", "Ni", "Ni", "Ni", "Ni", "Ni", "Ni", "Ni", "Te", "Te", "Te", "Te", "Te", "Te", "Te", "Te", "Te"], "positions_A": [[-11.838, -1.164, 20.165], [-11.837, 0.703, 21.695], [-11.834, 0.702, 18.463], [-13.452, 1.638, 20.164], [-13.454, 3.499, 21.702], [-13.442, 3.509, 18.472], [-15.069, 4.435, 20.17], [-15.074, 6.299, 21.705], [-15.06, 6.299, 18.474], [-10.22, 1.635, 20.165], [-10.216, 3.496, 21.706], [-10.206, 3.512, 18.476], [-11.831, 4.432, 20.181], [-11.84, 6.296, 21.722], [-11.821, 6.302, 18.498], [-13.453, 7.231, 20.184], [-13.462, 9.103, 21.708], [-13.449, 9.086, 18.478], [-8.598, 4.439, 20.181], [-8.594, 6.303, 21.721], [-8.606, 6.316, 18.496], [-10.219, 7.237, 20.202], [-10.223, 9.111, 21.723], [-10.226, 9.094, 18.498], [-11.843, 10.034, 20.183], [-11.84, 11.907, 21.703], [-11.835, 11.892, 18.472], [-5.369, 4.438, 20.168], [-5.366, 6.304, 21.701], [-5.376, 6.307, 18.47], [-6.985, 7.244, 20.18], [-6.982, 9.11, 21.706], [-6.999, 9.11, 18.476], [-8.607, 10.04, 20.183], [-8.605, 11.909, 21.705], [-8.608, 11.899, 18.475], [-10.222, 12.837, 20.169], [-10.214, 14.702, 21.704], [-10.219, 14.709, 18.473], [-2.149, 7.495, 14.98], [-4.848, 4.678, 14.992], [-1.089, 3.757, 14.967], [-7.535, 1.869, 14.992], [-3.761, 0.941, 14.992], [-0.012, -0.003, 14.983], [-6.435, -1.86, 14.966], [-5.907, 8.396, 14.982], [-8.626, 5.581, 14.97], [-2.698, 5.308, 13.684], [-5.381, 2.494, 13.693], [-1.616, 1.565, 13.685], [-8.068, -0.305, 13.686], [-4.289, -1.239, 13.683], [-3.767, 9.027, 13.672], [-7.0, -4.042, 13.678], [-6.464, 6.22, 13.687], [-9.162, 3.411, 13.685], [-8.618, -2.48, 12.404], [-3.231, 3.125, 12.408], [-7.539, -6.222, 12.404], [-5.911, 0.318, 12.408], [-2.144, -0.609, 12.397], [-9.69, 1.24, 12.398], [-4.841, -3.416, 12.404], [-4.316, 6.852, 12.398], [-7.004, 4.042, 12.409], [-2.155, 7.466, 9.583], [-4.85, 4.666, 9.583], [-1.078, 3.733, 9.583], [-7.544, 1.867, 9.583], [-3.772, 0.933, 9.583], [0.0, 0.0, 9.583], [-6.466, -1.867, 9.583], [-5.927, 8.4, 9.583], [-8.621, 5.6, 9.583], [-2.694, 5.289, 8.313], [-5.388, 2.489, 8.313], [-1.616, 1.556, 8.313], [-8.082, -0.311, 8.313], [-4.311, -1.244, 8.313], [-3.772, 9.022, 8.313], [-7.005, -4.044, 8.313], [-6.466, 6.222, 8.313], [-9.16, 3.422, 8.313], [-8.621, -2.489, 7.0], [-3.233, 3.111, 7.0], [-7.544, -6.222, 7.0], [-5.927, 0.311, 7.0], [-2.155, -0.622, 7.0], [-9.699, 1.244, 7.0], [-4.85, -3.422, 7.0], [-4.311, 6.844, 7.0], [-7.005, 4.044, 7.0]]}, "structure_after_dft": {"cell_A": [[-3.233, 11.199, 0.0], [-8.082, -8.4, 0.0], [0.0, 0.0, 28.723]], "symbols": ["W", "S", "Se", "W", "S", "Se", "W", "S", "Se", "W", "S", "Se", "W", "S", "Se", "W", "S", "Se", "W", "S", "Se", "W", "S", "Se", "W", "S", "Se", "W", "S", "Se", "W", "S", "Se", "W", "S", "Se", "W", "S", "Se", "Te", "Te", "Te", "Te", "Te", "Te", "Te", "Te", "Te", "Ni", "Ni", "Ni", "Ni", "Ni", "Ni", "Ni", "Ni", "Ni", "Te", "Te", "Te", "Te", "Te", "Te", "Te", "Te", "Te", "Te", "Te", "Te", "Te", "Te", "Te", "Te", "Te", "Te", "Ni", "Ni", "Ni", "Ni", "Ni", "Ni", "Ni", "Ni", "Ni", "Te", "Te", "Te", "Te", "Te", "Te", "Te", "Te", "Te"], "positions_A": [[-11.836, -1.163, 20.176], [-11.836, 0.704, 21.703], [-11.835, 0.703, 18.469], [-13.452, 1.638, 20.175], [-13.455, 3.499, 21.71], [-13.444, 3.507, 18.478], [-15.069, 4.434, 20.177], [-15.074, 6.297, 21.712], [-15.06, 6.3, 18.479], [-10.219, 1.638, 20.175], [-10.213, 3.498, 21.716], [-10.209, 3.513, 18.486], [-11.831, 4.433, 20.192], [-11.84, 6.295, 21.732], [-11.822, 6.303, 18.511], [-13.452, 7.23, 20.194], [-13.461, 9.103, 21.719], [-13.449, 9.09, 18.491], [-8.596, 4.44, 20.19], [-8.591, 6.303, 21.73], [-8.606, 6.318, 18.508], [-10.218, 7.238, 20.215], [-10.222, 9.113, 21.733], [-10.228, 9.096, 18.512], [-11.842, 10.037, 20.195], [-11.838, 11.911, 21.712], [-11.838, 11.894, 18.48], [-5.366, 4.437, 20.176], [-5.364, 6.302, 21.71], [-5.374, 6.309, 18.478], [-6.983, 7.243, 20.191], [-6.982, 9.111, 21.716], [-6.999, 9.109, 18.487], [-8.607, 10.041, 20.193], [-8.606, 11.911, 21.712], [-8.61, 11.899, 18.479], [-10.222, 12.839, 20.177], [-10.212, 14.703, 21.71], [-10.219, 14.71, 18.477], [-2.156, 7.49, 14.926], [-4.855, 4.677, 14.94], [-1.093, 3.748, 14.914], [-7.538, 1.863, 14.939], [-3.759, 0.94, 14.938], [-0.01, -0.01, 14.928], [-6.44, -1.858, 14.913], [-5.907, 8.398, 14.928], [-8.623, 5.579, 14.918], [-2.701, 5.303, 13.627], [-5.384, 2.493, 13.64], [-1.615, 1.562, 13.624], [-8.073, -0.307, 13.627], [-4.293, -1.238, 13.624], [-3.769, 9.026, 13.609], [-7.002, -4.042, 13.63], [-6.466, 6.221, 13.627], [-9.16, 3.411, 13.626], [-8.622, -2.484, 12.36], [-3.235, 3.121, 12.363], [-7.538, -6.224, 12.359], [-5.915, 0.319, 12.363], [-2.146, -0.612, 12.346], [-9.691, 1.239, 12.348], [-4.844, -3.417, 12.359], [-4.318, 6.848, 12.349], [-7.002, 4.039, 12.364], [-2.155, 7.466, 9.622], [-4.85, 4.666, 9.622], [-1.078, 3.733, 9.622], [-7.544, 1.867, 9.622], [-3.772, 0.933, 9.622], [0.0, 0.0, 9.622], [-6.466, -1.867, 9.622], [-5.927, 8.4, 9.622], [-8.621, 5.6, 9.622], [-2.694, 5.289, 8.351], [-5.388, 2.489, 8.351], [-1.616, 1.556, 8.351], [-8.082, -0.311, 8.351], [-4.311, -1.244, 8.351], [-3.772, 9.022, 8.351], [-7.005, -4.044, 8.351], [-6.466, 6.222, 8.351], [-9.16, 3.422, 8.351], [-8.621, -2.489, 7.044], [-3.233, 3.111, 7.044], [-7.544, -6.222, 7.044], [-5.927, 0.311, 7.044], [-2.155, -0.622, 7.044], [-9.699, 1.244, 7.044], [-4.85, -3.422, 7.044], [-4.311, 6.844, 7.044], [-7.005, 4.044, 7.044]]}}, {"contact_thickness": "2 layers", "contact_strains": [-0.0305, -0.0305], "area_A2": 36.21, "weight": 0.23, "values": {"electron_barrier_eV": 1.256, "hole_barrier_eV": 0.674, "work_function_of_slab_underside_eV": 4.641, "vacuum_level_change_on_adding_sheet_eV": 0.627, "rigid_work_of_separation_J_per_m2": 0.293, "spacing_between_outer_planes_A": 3.631}, "largest_force_eV_per_A": 0.007, "structure_from_learned_potential": {"cell_A": [[6.466, 0.0, 0.0], [-3.233, 5.6, 0.0], [0.0, 0.0, 29.266]], "symbols": ["W", "S", "Se", "W", "S", "Se", "W", "S", "Se", "W", "S", "Se", "Te", "Te", "Te", "Ni", "Ni", "Ni", "Te", "Te", "Te", "Te", "Te", "Te", "Ni", "Ni", "Ni", "Te", "Te", "Te"], "positions_A": [[-0.262, 0.734, 20.735], [-0.262, 2.602, 22.266], [-0.262, 2.596, 19.039], [-1.878, 3.537, 20.736], [-1.878, 5.403, 22.266], [-1.87, 5.404, 19.037], [2.972, 0.738, 20.735], [2.97, 2.605, 22.266], [2.97, 2.61, 19.042], [1.352, 3.539, 20.735], [1.354, 5.404, 22.266], [1.354, 5.405, 19.034], [0.0, -0.006, 15.468], [3.257, 1.845, 15.457], [0.019, 3.742, 15.465], [1.09, 1.859, 14.078], [-2.142, 3.727, 14.076], [4.325, -0.009, 14.055], [-1.062, 1.866, 12.701], [2.171, 3.721, 12.7], [2.163, -0.005, 12.702], [0.0, 0.0, 9.769], [3.233, 1.867, 9.769], [0.0, 3.733, 9.769], [1.078, 1.867, 8.405], [-2.155, 3.733, 8.405], [4.311, 0.0, 8.405], [-1.078, 1.867, 7.0], [2.155, 3.733, 7.0], [2.155, 0.0, 7.0]]}, "structure_after_dft": {"cell_A": [[6.466, 0.0, 0.0], [-3.233, 5.6, 0.0], [0.0, 0.0, 29.266]], "symbols": ["W", "S", "Se", "W", "S", "Se", "W", "S", "Se", "W", "S", "Se", "Te", "Te", "Te", "Ni", "Ni", "Ni", "Te", "Te", "Te", "Te", "Te", "Te", "Ni", "Ni", "Ni", "Te", "Te", "Te"], "positions_A": [[-0.263, 0.738, 20.697], [-0.264, 2.605, 22.228], [-0.265, 2.601, 19.0], [-1.879, 3.542, 20.699], [-1.878, 5.408, 22.228], [-1.875, 5.408, 18.998], [2.97, 0.744, 20.698], [2.968, 2.611, 22.228], [2.966, 2.615, 19.004], [1.349, 3.543, 20.698], [1.352, 5.409, 22.227], [1.35, 5.409, 18.993], [-0.012, -0.01, 15.374], [3.247, 1.833, 15.361], [0.018, 3.737, 15.37], [1.083, 1.853, 13.998], [-2.149, 3.721, 14.004], [4.318, -0.014, 13.972], [-1.069, 1.859, 12.666], [2.166, 3.715, 12.664], [2.156, -0.014, 12.667], [0.0, 0.0, 9.855], [3.233, 1.867, 9.855], [0.0, 3.733, 9.855], [1.078, 1.867, 8.527], [-2.155, 3.733, 8.527], [4.311, 0.0, 8.527], [-1.078, 1.867, 7.148], [2.155, 3.733, 7.148], [2.155, 0.0, 7.148]]}}], "notes_on_the_results": {"notes": ["the sheet is polar, so its ionisation energy and affinity are those of the side that faces the contact; on the free sheet's far side the vacuum level differs from that side's by +0.71 eV, in r²SCAN"]}, "run_times": ["starting structure from the learned potential PET-MAD, 2 runs (30 to 93 atoms): 18 to 30 s each on 16 vCPUs (AMD EPYC).", "r²SCAN+rVV10 relaxation in our DFT code, 2 runs (30 to 93 atoms): 151 to 811 s each on 16 vCPUs (AMD EPYC).", "r²SCAN+rVV10 single point in our DFT code (93 atoms): 139 s on 60 vCPUs (AMD EPYC).", "r²SCAN+rVV10 single points on the whole and its two parts in our DFT code, 2 runs (30 to 93 atoms): 128 to 228 s each on 16 vCPUs (AMD EPYC).", "r²SCAN+rVV10 single point in our DFT code (30 atoms): 72 s on 16 vCPUs (AMD EPYC)."]}